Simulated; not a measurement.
{"formula": "Ba3In4Ge2", "space_group": "C2/m", "property": "Bader charges", "method": {"name": "r²SCAN, with Bader's analysis of the density", "program": "our DFT code", "known_error": "In our tests on over 100 crystals, our DFT code's and VASP's mean charges of an element differed by 0.01 e in the median, and by about 0.3 e at most, in perchlorates, where our DFT code's match a calculation with all the electrons."}, "notes": ["Sites are numbered by element in the order of the structure's list, and are given only where an element's atoms differ by 0.05 e or more.", "A Bader charge is not an oxidation state: in a salt it's usually smaller, and in an alloy it also counts how the atoms share the space.", "Our own script averages the atoms' charges, and gives any maximum of the density on a bond between two like atoms of a non-metal or metalloid to those atoms.", "Electrons between the atoms, as in an electride, count as an atom's unless the density has a maximum there."], "values": {"mean_charges_e": {"Ba": 1.25, "In": -0.42, "Ge": -1.03}, "charges_of_unlike_sites_e": {"In1": -0.35, "In2": -0.49}, "mean_basin_volumes_Å3": {"Ba": 30.6, "In": 33.8, "Ge": 34.8}}, "structure": {"cell": {"a": 13.086, "b": 4.705, "c": 9.703, "beta": 96.71}, "sites": [["Ba", "2a", 0, 0, 0], ["Ba", "4i", 0.3268, 0, 0.342], ["In", "4i", 0.0346, 0, 0.3644], ["In", "4i", 0.2677, 0, 0.9295], ["Ge", "4i", 0.3768, 0, 0.7097]], "relaxed_in": "r²SCAN", "starting_structure": "a calculated one from the Alexandria database"}, "ground_state": {"method": "r²SCAN", "program": "our DFT code", "energy_above_hull_meV_per_atom": 35, "magnetic_order": "none"}, "run_times": {"this_property": ["Our DFT code, r²SCAN single point with Bader charges (9 atoms, 375 k-points): 16 s on 16 vCPUs (AMD EPYC)."]}}